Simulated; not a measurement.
{"formula": "Ba3Lu4O9", "space_group": "R3", "property": "point defect", "of": {"defect": "O vacancy", "site": ["O", "9b", 0.0009, 0.5412, 0.5808]}, "method": {"name": "HSE06 supercell at one k-point, with the atoms relaxed from where r²SCAN left them after a search in PBEsol, and corrected for its size, with r²SCAN's changes of energy in a larger supercell of 176 atoms", "program": "VASP 6.6.1, with our DFT code for the band gap and the permittivities, and pydefect 0.10.1 for the correction", "known_error": "Seven anion vacancies' levels were 0.5 eV from measured ones on average; those tests had no larger supercell and no relaxation in the hybrid."}, "notes": ["An element's sites are numbered in the order in which the structure lists them.", "The remaining notes are on the crystal's structure and ground state.", "The gap in r²SCAN is typically 20 to 30% too narrow, by our tests."], "caution": "Some of these results are doubtful; see the notes after them.", "values": {"host_band_gap_eV": 5.09, "stable_charges": [2, 1, 0], "further_charges_may_be_stable": true, "transition_levels": [{"charges": "+2/+1", "above_valence_band_eV": 3.17, "below_conduction_band_eV": 1.93}, {"charges": "+1/0", "above_valence_band_eV": 3.92, "below_conduction_band_eV": 1.18}], "capture_of_a_carrier": {"charge_before": 1, "captures": "hole", "zero_phonon_line_eV": 3.17, "relaxation_energy_eV": 1.06, "mean_phonon_energy_meV": 37, "huang_rhys_factor": 28.6, "classical_barrier_to_nonradiative_capture_eV": 1.05, "emission_peak_if_radiative_eV": 2.11, "emission_width_at_300_K_eV": 0.59}}, "structure": {"cell": {"a": 5.999, "c": 24.866}, "sites": [["Ba", "3a", 0, 0, 0], ["Ba", "3a", 0, 0, 0.1617], ["Ba", "3a", 0, 0, 0.5829], ["Lu", "3a", 0, 0, 0.2987], ["Lu", "3a", 0, 0, 0.4233], ["Lu", "3a", 0, 0, 0.7373], ["Lu", "3a", 0, 0, 0.8623], ["O", "9b", 0.0009, 0.5412, 0.5808], ["O", "9b", 0.0137, 0.443, 0.0247], ["O", "9b", 0.1134, 0.7646, 0.4683]], "relaxed_in": "r²SCAN", "starting_structure": "a calculated one from the Materials Project"}, "ground_state": {"method": "r²SCAN", "program": "our DFT code", "energy_above_hull_meV_per_atom": 0, "magnetic_order": "none"}, "notes_on_the_results": {"notes": ["Charges from +2 to 0 were calculated, in a supercell of 64 atoms whose images lie 10.8 Å apart. There, at one mean-value k-point, away from Γ, VASP relaxed 28 defect structures with PBEsol, and then, with r²SCAN, the best at each charge that the defect held. A relaxation stops, often at its first step in the second functional, once it is predicted to gain under 4 meV more in the first or 8 meV in the second, and that gain is counted. One that runs out of steps may have up to 50 meV left. The size correction (after Kumagai and Oba) uses a static permittivity of 19 to 45 by axis. Each of three sites of O had its own search through the charges. The numbers here are for the site O1, on which the defect costs least in r²SCAN, to within 0.1 eV, in mid-gap.", "VASP then relaxed the perfect cell and three of the defect's structures in HSE06, on the same lattice. The perfect cell's atoms moved by up to 0.03 Å, which gained 0.03 eV, and the defect's structures were given the same moves beforehand. The valence-band top is the perfect cell's highest level, moved by r²SCAN's step from its k-point to the true top. The gap of 5.09 eV is HSE06's by our DFT code on r²SCAN's structure, plus the 0.10 eV by which relaxing widened it at the cell's k-point.", "With r²SCAN, VASP also relaxed the states that are stable or nearly so in a larger supercell, of 176 atoms whose images lie 15.0 Å apart, and corrected them likewise. That changed their energies by −0.15 eV at +2, +0.01 eV at +1 and +0.08 eV at 0. HSE06 wasn't run in that cell, and its energies at those charges are given the same changes. A still larger cell might move a level by up to as much again, either way.", "As the Fermi level rises through the gap, the defect's charge goes from +2 to +1, then 0. (+2/+1) lies 3.17 eV above the valence-band top and 1.93 eV below the conduction-band bottom. (+1/0) lies 3.92 eV above the valence-band top and 1.18 eV below the conduction-band bottom.", "Counting from the valence-band top, the study from r²SCAN's energies, in HSE06's gap of 4.99 eV on r²SCAN's structure, has (+2/+1) at 3.13 eV; (+1/0) at 3.92 eV.", "At a charge of +2, its 2 nearest Lu (at first 2.17 Å away) move about 0.15 Å outwards. At a charge of +1, with one unpaired electron and 69% of the atoms' spin on two Lu and three Ba, its 2 nearest Lu (at first 2.17 Å away) move about 0.1 Å outwards. At a charge of 0, its 2 nearest Lu (at first 2.17 Å away) move by under 0.05 Å on average.", "The defect's own relaxation in HSE06 gained 0.02 eV at +2, 0.01 eV at +1 and 0.01 eV at 0.", "At a charge of +1 the defect can capture a hole from the valence-band top, which frees 3.17 eV. The atoms then move, by 5.6 amu^½ Å in mass-weighted distance, and give 1.06 eV to phonons, so the emission peaks at 2.11 eV. Of that relaxation, 0.37 eV is the correction for the cell's size, mostly for the ions' polarisation beyond it. The motion and its forces are only those within the cell. By the forces that set off that motion, the phonons' mean energy is 37 meV, and so the Huang–Rhys factor is 29. That makes the band 0.47 eV wide at half its height in the cold, and 0.59 eV at 300 K. The two states' parabolas cross 1.1 eV up, which is the classical barrier to capture without light. Any error in HSE06's gap passes into these energies. Stiff modes rule the phonons' mean energy, so the Huang–Rhys factor is a lower bound. In our one test, HSE06 put the emission of C in GaN 0.6 eV too low.", "No run was made at a negative charge, since the search stops where PBEsol shows no level of the defect's own for more electrons, so such a state isn't ruled out.", "The levels on the other sites are only for information, and are from r²SCAN's energies in the first supercell, counted from HSE06's valence-band top. On O3 it costs 0.08 eV more in mid-gap, and has (+2/+1) at 2.96 eV; (+1/0) at 3.78 eV; (0/−1) at 4.64 eV. On O2 it costs 0.16 eV more in mid-gap, and has (+2/+1) at 2.88 eV; (+1/0) at 3.81 eV; (0/−1) at 4.65 eV. Another site is within 0.1 eV of the cheapest somewhere in the gap, and its acceptor level may differ from the reported site's by over 0.25 eV, so the real crystal may have both sites' levels.", "HSE06 often makes so wide a gap too narrow, by a few tenths of an eV or, in the widest, by over 2 eV, so levels may lie further from one edge or both than is given, and one just inside the true gap may be missed."]}, "run_times": {"this_property": ["Our DFT code, r²SCAN single point (16 atoms, 49 k-points): 20 s on 4 vCPUs (Intel Xeon Platinum 8124M).", "Our DFT code, HSE06 single point with band energies (16 atoms, 25 k-points, bands at 5 k-points): 68 s on 16 vCPUs (AMD EPYC).", "Our DFT code, r²SCAN single point with band energies (16 atoms, 81 k-points, bands at 4 k-points): 38 s on 4 vCPUs (Intel Xeon Platinum 8175M).", "Our DFT code, r²SCAN DFPT Γ-point phonons, permittivity and Born charges with their ground state (16 atoms, 49 k-points, further k-points of its own for the field's response): 44 s on 16 vCPUs (AMD EPYC).", "pydefect, finite-size charge corrections, 37 runs: 2 to 4 s each on 4 vCPUs, summing to 84 s.", "Its runs, timed or not, include those on the perfect crystal, and the semilocal search for the defect's structures."]}}